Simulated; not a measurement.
{"material": "Fm-3m LaS(100) on P4/mmm CoPt(001)", "family": "joints between two conductors", "design": {"substrate": "CoPt", "film": "LaS", "fit": 1}, "method": "One abrupt interface between two stoichiometric slabs in vacuum, at 0 K, with the film strained to the substrate. Each crystal was relaxed beforehand in r²SCAN+rVV10 in VASP. The learned potential PET-MAD ranked its faces and endings, and with D3 chose the arrangement, and but for a ferromagnet set the film's thinning and inner displacements and each slab's far face, which DFT holds as they are. r²SCAN+rVV10 in our DFT code (PAW, 480 eV, dipole correction) relaxed up to 6 Å on each side of the interface, and the same atoms of each slab alone, for up to three pairs of endings. The values are those of the pair with the highest work of separation less what its two cuts cost in the potential.", "check_against_measurements": {"summary": "The works were compared with published values for 30 pairs. The 6 pairs of solid elements, whose values rest on estimated surface energies, were 0.27 J/m² off (root mean square), but the 24 of a metal on a carbide, nitride or boride, mostly measured as liquid drops and then raised by 28% (the median by which the solid metals' calculated surface energies exceed their liquids' measured surface tensions), were 1.3 J/m² too high on average, and their differences hardly beat predicting none (1.15 against 1.26 J/m²). The work functions of 41 faces, nearly all of elements, were 0.31 eV off, and 0.11 eV too low on average. Works between other compounds, and the distance, are unchecked. About a fifth of the library was added after this comparison: most of its magnets, ordered alloys and semimetals, every crystal of over 24 atoms, and those with Pr, Nd or a noble gas.", "properties": {"work of separation": {"bar": "missed, with an error in a change of 1.18 J/m², against a bar of 0.45 and 1.44 for predicting no change", "least_change_taken_as_resolved": "1.45 J/m²"}, "contact potential": {"bar": "missed, with an error in a change of 0.41 eV, against a bar of 0.30 and 0.82 for predicting no change", "least_change_taken_as_resolved": "0.45 eV"}}}, "warnings": ["Nothing tests whether the two crystals would react, or whether this interface could be grown. Other faces, endings or oxygen contents can give very different values."], "caution": "Some of these results are doubtful; see the notes after them.", "substrate": {"formula": "CoPt", "space_group": "P4/mmm", "lattice_lengths_A": [2.672, 2.672, 3.711], "face": "(001)", "cells_in_the_ending": 1, "outer_planes_before_relaxing": "Pt, Co at 1.9 Å", "bare_work_function_eV": 5.23}, "film": {"formula": "LaS", "space_group": "Fm-3m", "lattice_lengths_A": [5.866, 5.866, 5.866], "face": "(100)", "cells_in_the_ending": 1, "outer_planes_before_relaxing": "LaS, LaS at 2.9 Å", "bare_work_function_eV": 1.96}, "fit": "2 cells of LaS(100) on 5 of CoPt(001), with [010] along [120], in 35.7 Å² and 56 atoms; the film is strained by +1.9% and +1.9% in the plane and −0.6% along its normal", "values": {"work_of_separation_J_per_m2": 2.63, "shortest_distance_across_A": 2.81, "contact_potential_eV": -3.27}, "standard_errors": {}, "definitions": {"work_of_separation_J_per_m2": "The energy to part the interface into two relaxed slabs, with the film still strained.", "shortest_distance_across_A": "The shortest distance between an atom of the substrate and one of the film.", "contact_potential_eV": "The film's work function less the substrate's, on the bare faces that join."}, "search": ["the learned potential PET-MAD, with D3's dispersion, relaxed 32 placings of 2 pairs of endings, and has a work of separation of 2.95 J/m² for this one", "CoPt ends, before relaxing and in one cell of its face, in Pt, Co at 1.9 Å", "LaS ends, before relaxing and in one cell of its face, in LaS, LaS at 2.9 Å", "the potential has no spin, and was given Ni in place of Co", "in the search, ferromagnetic CoPt kept its bulk's structure throughout"], "other_endings": ["in the same DFT with CoPt ending in Co, Pt at 1.9 Å, which ranks 0.49 J/m² behind: contact potential −2.53 eV and work of separation 2.15 J/m²"], "bonding": "shortest distance across 2.81 Å (La–Pt, the film's atom first); contacts within 1.17 times their covalent radii and 0.7 Å of both atoms' shortest: La–Pt 11.2 per nm² at 2.81–2.91 Å", "structure": {"cell_A": [[2.672, 5.344, 0.0], [-5.344, 2.672, 0.0], [0.0, 0.0, 38.4]], "symbols": "Co Pt Co Pt Co Pt Co Pt Co Pt Co Pt Co Pt Co Pt Co Pt Co Pt Co Pt Co Pt Co Pt Co Pt Co Pt Co Pt Co Pt Co Pt Co Pt Co Pt La S La S La S La S La S La S La S La S", "substrate_atoms": 40, "positions_from_the_learned_potential_A": [[-2.67, 2.67, 6.77], [-1.34, 4.01, 8.63], [-2.67, 2.67, 10.48], [-1.34, 4.01, 12.34], [-2.67, 2.67, 14.19], [-1.34, 4.01, 16.05], [-2.67, 2.67, 17.91], [-1.34, 4.01, 19.76], [-2.67, 5.34, 6.77], [-1.34, 6.68, 8.63], [-2.67, 5.34, 10.48], [-1.34, 6.68, 12.34], [-2.67, 5.34, 14.19], [-1.34, 6.68, 16.05], [-2.67, 5.34, 17.91], [-1.34, 6.68, 19.76], [0.0, 0.0, 6.77], [-4.01, 4.01, 8.63], [0.0, 0.0, 10.48], [-4.01, 4.01, 12.34], [0.0, 0.0, 14.19], [-4.01, 4.01, 16.05], [0.0, 0.0, 17.91], [-4.01, 4.01, 19.76], [-0.0, 2.67, 6.77], [1.34, 4.01, 8.63], [-0.0, 2.67, 10.48], [1.34, 4.01, 12.34], [-0.0, 2.67, 14.19], [1.34, 4.01, 16.05], [-0.0, 2.67, 17.91], [1.34, 4.01, 19.76], [-0.0, 5.34, 6.77], [-1.34, 1.34, 8.63], [-0.0, 5.34, 10.48], [-1.34, 1.34, 12.34], [-0.0, 5.34, 14.19], [-1.34, 1.34, 16.05], [-0.0, 5.34, 17.91], [-1.34, 1.34, 19.76], [-5.18, 2.63, 31.39], [-2.5, 1.29, 31.63], [-2.5, 1.29, 28.62], [-5.18, 2.63, 28.6], [-5.18, 2.63, 25.69], [-2.51, 1.29, 25.61], [-2.54, 1.27, 22.23], [-5.18, 2.63, 22.93], [-1.17, 3.96, 31.39], [-3.84, 5.3, 31.63], [-3.84, 5.3, 28.62], [-1.17, 3.96, 28.6], [-1.17, 3.97, 25.68], [-3.84, 5.3, 25.62], [-3.82, 5.31, 22.22], [-1.18, 3.96, 22.88]], "relaxed_positions_A": [[-2.67, 2.67, 6.77], [-1.34, 4.01, 8.63], [-2.67, 2.67, 10.48], [-1.34, 4.01, 12.34], [-2.67, 2.67, 14.19], [-1.34, 4.01, 16.04], [-2.64, 2.69, 17.93], [-1.34, 4.01, 19.86], [-2.67, 5.34, 6.77], [-1.34, 6.68, 8.63], [-2.67, 5.34, 10.48], [-1.34, 6.68, 12.34], [-2.67, 5.34, 14.19], [-1.33, 6.68, 16.05], [-2.65, 5.3, 17.94], [-1.34, 6.69, 19.73], [0.0, 0.0, 6.77], [-4.01, 4.01, 8.63], [0.0, 0.0, 10.48], [-4.01, 4.01, 12.34], [0.0, 0.0, 14.19], [-4.01, 4.01, 16.05], [0.0, -0.01, 17.89], [-4.02, 4.0, 19.7], [0.0, 2.67, 6.77], [1.34, 4.01, 8.63], [0.0, 2.67, 10.48], [1.34, 4.01, 12.34], [0.0, 2.67, 14.19], [1.34, 4.01, 16.05], [-0.01, 2.72, 17.93], [1.34, 4.02, 19.7], [0.0, 5.34, 6.77], [-1.34, 1.34, 8.63], [0.0, 5.34, 10.48], [-1.34, 1.34, 12.34], [0.0, 5.34, 14.19], [-1.34, 1.34, 16.05], [-0.05, 5.34, 17.94], [-1.32, 1.33, 19.68], [-5.18, 2.63, 31.34], [-2.51, 1.29, 31.58], [-2.51, 1.29, 28.57], [-5.18, 2.63, 28.56], [-5.18, 2.63, 25.68], [-2.51, 1.29, 25.55], [-2.52, 1.28, 22.22], [-5.18, 2.64, 22.89], [-1.17, 3.96, 31.34], [-3.84, 5.3, 31.58], [-3.84, 5.3, 28.57], [-1.17, 3.97, 28.56], [-1.17, 3.96, 25.67], [-3.84, 5.3, 25.55], [-3.82, 5.31, 22.21], [-1.18, 3.95, 22.8]], "largest_force_eV_per_A": 0.035}, "notes_on_the_results": {"known_limit": "Where a line on other endings gives only their values, their warnings weren't printed. Such an ending may have a field, charge in its bands, next to no gap or rearranged atoms, as about half of those in a test of junctions did. "}, "run_times": ["structure search with the learned potential PET-MAD and D3 (56 atoms): 71 s on 16 vCPUs (AMD EPYC).", "r²SCAN+rVV10 relaxation of a slab in our DFT code, 5 runs (16 to 56 atoms): 17 to 901 s each on 16 vCPUs (AMD EPYC, Intel Xeon).", "r²SCAN+rVV10 single point of a slab in our DFT code, 5 runs (16 to 56 atoms): 15 to 1,124 s each on 16 vCPUs (AMD EPYC, Intel Xeon)."]}